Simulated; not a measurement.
{"series": "SiH2Cl2* → SiHCl2* + H* on NbSi₂(10-12)", "what_changes": "the layer that covers the face", "about": "These values are gathered from the members' own records, and the series may have further members that aren't given here. A pair of members is compared in the methods that have both. The methods disagree on it if two put it in opposite orders, each by more than any stated margin, and it's otherwise too close to tell if one is within that margin. Signs are counted likewise. A percentage is null where the mean size is within the margin. Agreement between methods doesn't show that they're right.", "quantities": [{"quantity": "the top above the free molecule, in eV", "methods_and_checks": ["Plane-wave PAW DFT. rev-vdW-DF2 made the structures and vibrations, from starts that learned potentials proposed, and r²SCAN+rVV10, optB88-vdW and RPBE are single points on those structures. optB88-vdW is close kin to rev-vdW-DF2, so their agreement shows little. RPBE has no dispersion, so it binds large fragments too weakly, to the slab and to each other. A star marks what is adsorbed. Energies are electronic, with no zero-point energy unless they say so. PET-MAD ran with D3 dispersion. A covered cell keeps its whole layer, and no barrier to getting through that is counted. Against 15 barriers of small molecules on Ru, Rh, Ir and NiAl, derived from measurements (three are those of functionals that match molecular beams, one of them RPBE), the mean absolute error was 0.41 eV (46% of the mean size) in rev-vdW-DF2, 0.50 (55%) in r²SCAN+rVV10, 0.35 (39%) in optB88-vdW and 0.16 (18%) in RPBE. On average rev-vdW-DF2 put the 7 from the gas 0.56 eV (77%) too low, the 5 splittings on the surface 0.29 eV (31%) too low and the 3 recombinations 0.28 eV (22%) too high. In rev-vdW-DF2, 29 differences between them of over 0.2 eV (0.87 on average) were 58% off, and 86% had the right sign. So rev-vdW-DF2 missed our pass mark (0.2 eV and 25%, with differences under 50% off and 85% right in sign). RPBE met it. Trends between faces are barely tested. No measured case had a halogen, a precursor or a large ligand, or was on Mo or a silicide. That check is of clean faces. Among spectators only two values were checked, water's binding among O on Ru and CO's barrier to burning among O on Rh (with 0.44 of a layer, against the measured 0.5), and the mean absolute error was 0.18 eV (20% of the mean size) in rev-vdW-DF2, 0.33 (37%) in r²SCAN+rVV10, 0.18 (21%) in optB88-vdW and 0.27 (30%) in RPBE. These are too few for a pass."], "members": [{"member": "none", "rev-vdW-DF2": -0.92, "r²SCAN+rVV10": -0.9, "optB88-vdW": -0.75, "RPBE": 0.01}, {"member": "N(CH3)2*, 6 in the cell, or 3.9 a nm²", "note": "Its own record lists doubts. ", "rev-vdW-DF2": -0.23, "r²SCAN+rVV10": -0.25, "optB88-vdW": -0.16, "RPBE": 1.23}, {"member": "I*, 8 in the cell, or 5.2 a nm²", "note": "On the lowest proposed path DFT found no saddle, and its start relaxed straight to the products. Its own record lists doubts. ", "rev-vdW-DF2": -0.13, "r²SCAN+rVV10": -0.11, "optB88-vdW": -0.12, "RPBE": 1.02}, {"member": "Br*, 10 in the cell, or 6.5 a nm²", "note": "Its own record lists doubts. ", "rev-vdW-DF2": 0.74, "r²SCAN+rVV10": 0.95, "optB88-vdW": 0.88, "RPBE": 2.18}, {"member": "CH3*, 12 in the cell, or 7.8 a nm²", "note": "On the lowest proposed path DFT found no saddle, and its start relaxed straight to the products. Its own record lists doubts. ", "r²SCAN+rVV10": 0.43, "optB88-vdW": 0.54, "RPBE": 1.96}, {"member": "CH3O*, 12 in the cell, or 7.8 a nm²", "note": "Its own record lists doubts. ", "rev-vdW-DF2": 1.11, "r²SCAN+rVV10": 1.21, "optB88-vdW": 1.18, "RPBE": 2.9}, {"member": "Cl*, 14 in the cell, or 9.1 a nm²", "note": "On the lowest proposed path DFT found no saddle, and its start relaxed straight to the products. Its own record lists doubts. ", "r²SCAN+rVV10": 1.21, "optB88-vdW": 1.04, "RPBE": 2.44}, {"member": "Si*, 21 in the cell, or 13.7 a nm²", "note": "Its own record lists doubts. ", "rev-vdW-DF2": 0.14, "r²SCAN+rVV10": 0.19, "optB88-vdW": 0.12, "RPBE": 0.99}, {"member": "F*, 25 in the cell, or 16.3 a nm²", "note": "On the lowest proposed path DFT found no saddle, and its products relaxed straight back to the reactants. The path may rise further, so the barrier is a lower bound for it. Its own record lists doubts.", "rev-vdW-DF2": 0.99, "r²SCAN+rVV10": 1.07, "optB88-vdW": 0.8, "RPBE": 1.49}, {"member": "Nb*, 26 in the cell, or 16.9 a nm²", "note": "The saddle's mode hardly changes the reacting Si–H distance, so it's mainly another motion, such as a turn, a slide or an approach to the slab. Its own record lists doubts. ", "r²SCAN+rVV10": -1.77, "optB88-vdW": -1.3, "RPBE": -0.53}]}]}